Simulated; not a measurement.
{"series": "Bi through openings in monolayer GaSe", "what_changes": "the opening", "about": "These values are gathered from the members' own records, and the series may have further members that aren't given here. A pair of members is compared in the methods that have both. The methods disagree on it if two put it in opposite orders, each by more than any stated margin, and it's otherwise too close to tell if one is within that margin. Signs are counted likewise. A percentage is null where the mean size is within the margin. Agreement between methods doesn't show that they're right.", "quantities": [{"quantity": "the barrier for one neutral atom to pass through, from where it lands on the upper face (0 where it falls into the opening; a low one can hide a deep trap, as it leaves out the energy to get away), in eV", "methods_and_checks": ["Plane-wave PAW DFT in our DFT code, on a neutral, free-standing sheet. r²SCAN+rVV10 (in TaS₂ and NbS₂, rev-vdW-DF2) relaxed the minima and paths, which the learned potential PET-MAD-S 1.6 proposed, and the other functionals are single points at its structures. The barriers are unchecked, as we found no measured one for a metal's passage through a known opening. Against related measurements, mostly on supported sheets or bulk crystals, r²SCAN+rVV10 missed two of our marks. Taking a top under the free atom's energy plus 0.3 eV as passable, it gave 4 of 5 reported outcomes (3 of them inferred with DFT's help), but not the only one that was blocked, Au at bilayer silica. For K on graphene it gave a binding 46% (0.46 eV) stronger, and a height just over 7% lower, than those on graphite, against marks of 25% and 7%. It met our marks on 6 bond lengths in graphene's holes (1.2% off on average; 4 are EXAFS fits of N-doped carbon powders) and on adatoms' sites and magnetism (5 of 6 right, but not Co's site). The search can miss a lower path or minimum. A second one, with other random starts and twice the effort, moved 5 of 58 random cases' barriers by over 0.1 eV: one down by 0.4 eV (53%), and four up by 8 to 14%. Another learned potential led DFT to a barrier over 0.1 eV lower in 2 of 27 (by 4 to 5%), and to such a deeper minimum in 1 of 28 (by 7% of its binding). Cells about twice as large moved 10 barriers by 0.05 eV on average (1.5% of their mean, but 45% of the smallest), and their binding energies by up to 7%, though the cases that depend most on the k-mesh weren't among them. In 4 cases VASP, on the same structures, differed by up to 0.02 eV in the barrier (at most 8%) and up to 0.13 eV in the binding energy (29% of that one)."], "members": [{"member": "no defect", "note": "In r²SCAN+rVV10 the cell's moment is 3 μB at the upper landing and 1 at the top, so the barrier assumes that the spin changes freely on the way.", "r²SCAN+rVV10": 2.54, "HSE06+rVV10": 2.22, "rev-vdW-DF2": 2.05, "RPBE": 2.62}, {"member": "one Se vacancy in the upper face", "note": "The finer k-mesh moved r²SCAN+rVV10's binding energy from 2.48 to 2.86 eV, so it probably depends on the cell's size too. The finer k-mesh moved r²SCAN+rVV10's barrier from 3.63 to 3.93 eV, so it probably depends on the cell's size too.", "r²SCAN+rVV10": 3.93, "HSE06+rVV10": 3.77, "rev-vdW-DF2": 2.94, "RPBE": 2.98}], "agreement": {"margin": 0.1, "all methods": {"on_each_member's_sign": {"agree": 2, "disagree": 0}, "on_each_pair's_order": {"agree": 1, "disagree": 0}}, "HSE06+rVV10 against r²SCAN+rVV10": {"on_each_member's_sign": {"agree": 2, "disagree": 0}, "on_each_pair's_order": {"agree": 1, "disagree": 0}, "mean_difference": -0.24, "mean_absolute_difference_as_percent_of_the_mean_size": 7.4, "mean_absolute_difference_in_changes_between_members_as_percent_of_their_mean_size": 11.5}, "rev-vdW-DF2 against r²SCAN+rVV10": {"on_each_member's_sign": {"agree": 2, "disagree": 0}, "on_each_pair's_order": {"agree": 1, "disagree": 0}, "mean_difference": -0.74, "mean_absolute_difference_as_percent_of_the_mean_size": 22.9, "mean_absolute_difference_in_changes_between_members_as_percent_of_their_mean_size": 36.0}, "RPBE against r²SCAN+rVV10": {"on_each_member's_sign": {"agree": 2, "disagree": 0}, "on_each_pair's_order": {"agree": 1, "disagree": 0}, "mean_difference": -0.435, "mean_absolute_difference_as_percent_of_the_mean_size": 15.9, "mean_absolute_difference_in_changes_between_members_as_percent_of_their_mean_size": 74.1}}}, {"quantity": "the atom's binding energy in the deepest minimum that was found at the opening with the sheet's atoms in their places, from the free atom (positive where it binds), in eV", "methods_and_checks": ["Plane-wave PAW DFT in our DFT code, on a neutral, free-standing sheet. r²SCAN+rVV10 (in TaS₂ and NbS₂, rev-vdW-DF2) relaxed the minima and paths, which the learned potential PET-MAD-S 1.6 proposed, and the other functionals are single points at its structures. The barriers are unchecked, as we found no measured one for a metal's passage through a known opening. Against related measurements, mostly on supported sheets or bulk crystals, r²SCAN+rVV10 missed two of our marks. Taking a top under the free atom's energy plus 0.3 eV as passable, it gave 4 of 5 reported outcomes (3 of them inferred with DFT's help), but not the only one that was blocked, Au at bilayer silica. For K on graphene it gave a binding 46% (0.46 eV) stronger, and a height just over 7% lower, than those on graphite, against marks of 25% and 7%. It met our marks on 6 bond lengths in graphene's holes (1.2% off on average; 4 are EXAFS fits of N-doped carbon powders) and on adatoms' sites and magnetism (5 of 6 right, but not Co's site). The search can miss a lower path or minimum. A second one, with other random starts and twice the effort, moved 5 of 58 random cases' barriers by over 0.1 eV: one down by 0.4 eV (53%), and four up by 8 to 14%. Another learned potential led DFT to a barrier over 0.1 eV lower in 2 of 27 (by 4 to 5%), and to such a deeper minimum in 1 of 28 (by 7% of its binding). Cells about twice as large moved 10 barriers by 0.05 eV on average (1.5% of their mean, but 45% of the smallest), and their binding energies by up to 7%, though the cases that depend most on the k-mesh weren't among them. In 4 cases VASP, on the same structures, differed by up to 0.02 eV in the barrier (at most 8%) and up to 0.13 eV in the binding energy (29% of that one)."], "members": [{"member": "no defect", "r²SCAN+rVV10": 0.23, "HSE06+rVV10": 0.28, "rev-vdW-DF2": 0.28, "RPBE": -0.08}, {"member": "one Se vacancy in the upper face", "note": "The finer k-mesh moved r²SCAN+rVV10's binding energy from 2.48 to 2.86 eV, so it probably depends on the cell's size too. The finer k-mesh moved r²SCAN+rVV10's barrier from 3.63 to 3.93 eV, so it probably depends on the cell's size too.", "r²SCAN+rVV10": 2.86, "HSE06+rVV10": 3.03, "rev-vdW-DF2": 2.7, "RPBE": 1.81}], "agreement": {"margin": 0.1, "all methods": {"on_each_member's_sign": {"agree": 1, "disagree": 0, "too_close_to_tell": 1}, "on_each_pair's_order": {"agree": 1, "disagree": 0}}, "HSE06+rVV10 against r²SCAN+rVV10": {"on_each_member's_sign": {"agree": 2, "disagree": 0}, "on_each_pair's_order": {"agree": 1, "disagree": 0}, "mean_difference": 0.11, "mean_absolute_difference_as_percent_of_the_mean_size": 7.1, "mean_absolute_difference_in_changes_between_members_as_percent_of_their_mean_size": 4.6}, "rev-vdW-DF2 against r²SCAN+rVV10": {"on_each_member's_sign": {"agree": 2, "disagree": 0}, "on_each_pair's_order": {"agree": 1, "disagree": 0}, "mean_difference": -0.055, "mean_absolute_difference_as_percent_of_the_mean_size": 6.8, "mean_absolute_difference_in_changes_between_members_as_percent_of_their_mean_size": 8.0}, "RPBE against r²SCAN+rVV10": {"on_each_member's_sign": {"agree": 1, "disagree": 0, "too_close_to_tell": 1}, "on_each_pair's_order": {"agree": 1, "disagree": 0}, "mean_difference": -0.68, "mean_absolute_difference_as_percent_of_the_mean_size": 44.0, "mean_absolute_difference_in_changes_between_members_as_percent_of_their_mean_size": 28.1}}}]}